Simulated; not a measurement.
{"formula": "SrPTe3", "space_group": "P2_1/c", "property": "point defect", "of": {"defect": "N on P's site"}, "method": {"name": "r²SCAN+rVV10 supercell at one k-point, searched from several starting structures in PBEsol, corrected for its size, and set against HSE06's band edges", "program": "VASP 6.6.1, with our DFT code for the band edges and the permittivity, and pydefect 0.10.1 for the correction"}, "notes": ["Charges from +2 to −2 were calculated, in a supercell of 60 atoms whose images lie 11.2 Å apart. There, at one mean-value k-point, away from Γ, VASP relaxed 18 defect structures with PBEsol, and then, with r²SCAN+rVV10, the best at each charge that the defect held. A relaxation stops, often at its first step in the second functional, once it is predicted to gain under 4 meV more in the first or 8 meV in the second, and that gain is counted. One that runs out of steps may have up to 50 meV left. The size correction (after Kumagai and Oba) uses a static permittivity of 11.3 to 13.6 by axis.", "N₂ is taken as no richer than at 1000 K and 1 bar, and all else is at 0 K.", "The remaining notes are on the crystal's structure and ground state.", "The gap in r²SCAN+rVV10 is typically 20 to 30% too narrow, by our tests."], "caution": "Some of these results are doubtful; see the notes after them.", "structure": {"cell": {"a": 7.653, "b": 8.181, "c": 12.729, "beta": 124.59}, "sites": [["Sr", "4e", 0.2223, 0.1022, 0.2546], ["P", "4e", 0.1124, 0.6027, 0.0591], ["Te", "4e", 0.1226, 0.1913, 0.9482], ["Te", "4e", 0.2696, 0.715, 0.9503], ["Te", "4e", 0.3774, 0.0102, 0.7705]], "relaxed_in": "r²SCAN+rVV10", "starting_structure": "a calculated one from the Alexandria database"}, "values": {"host_band_gap_eV": 1.85, "stable_charges": [2, 1, 0, -1, -2], "transition_levels": [{"charges": "+2/+1", "above_valence_band_eV": 0.17, "below_conduction_band_eV": 1.68}, {"charges": "+1/0", "above_valence_band_eV": 0.38, "below_conduction_band_eV": 1.47}, {"charges": "0/-1", "above_valence_band_eV": 1.32, "below_conduction_band_eV": 0.53}, {"charges": "-1/-2", "above_valence_band_eV": 1.44, "below_conduction_band_eV": 0.41}], "formation_energy_with_fermi_level_at_valence_band_top_eV": {"+2": 2.29, "+1": 2.46, "0": 2.84, "-1": 4.16, "-2": 5.59}, "formation_energy_with_fermi_level_in_mid_gap_eV": 2.84, "growth_for_these_energies": {"favours_the_defect": "most", "chemical_potentials_from_elements_at_0_K_eV": {"N": -1.03, "P": 0.0}, "in_equilibrium_with": ["the phases into which the crystal would decompose, in its place", "N₂ gas at 1000 K and 1 bar", "elemental P"]}, "unpaired_electrons": {"+2": 0, "+1": 1, "0": 0, "-1": 1, "-2": 0}, "capture_of_a_carrier": {"charge_before": -1, "captures": "hole", "zero_phonon_line_eV": 1.32, "relaxation_energy_eV": 0.69, "mean_phonon_energy_meV": 13, "huang_rhys_factor": 54.9, "classical_barrier_to_nonradiative_capture_eV": 0.14, "emission_peak_if_radiative_eV": 0.63, "emission_width_at_300_K_eV": 0.45}}, "ground_state": {"method": "r²SCAN+rVV10", "program": "our DFT code", "energy_above_hull_meV_per_atom": 32, "magnetic_order": "none"}, "notes_on_the_results": {"notes": ["Aligned by the mean electrostatic potential, HSE06's valence-band top lies 0.26 eV below r²SCAN+rVV10's, and its conduction-band bottom 0.17 eV above r²SCAN+rVV10's, whose gap is 1.42 eV with the supercell's settings. These values leave out spin–orbit coupling, which narrows the ground state's gap by 0.06 eV. Unless it is said below, a deep level stays put while those edges move, so its depth changes by that edge's shift.", "At a charge of 0, it has 1 P at 1.68 Å and 2 Te at 2.14 Å, where P had 1 P at 2.26 Å and 3 Te at 2.43 to 2.47 Å (of which 1 Te is now 3.35 Å away), and lies 0.3 Å off the site, and one Te atom has moved 0.8 Å away from the defect's site. At a charge of −1, with one unpaired electron and 62% of the atoms' spin on one Te, it has 1 P at 1.67 Å and 2 Te at 2.14 Å, where P had 1 P at 2.26 Å and 3 Te at 2.43 to 2.47 Å (of which 1 Te is now 3.23 Å away), and lies 0.5 Å off the site. At a charge of +1, with one unpaired electron and 67% of the atoms' spin on three Te, it has 1 P at 1.69 Å and 2 Te at 2.12 Å, where P had 1 P at 2.26 Å and 3 Te at 2.43 to 2.47 Å (of which 1 Te is now 3.32 Å away), and lies 0.4 Å off the site, and one Te atom has moved 0.7 Å away from the defect's site. At a charge of +2, it has 1 P at 1.68 Å and 2 Te at 2.11 to 2.29 Å, where P had 1 P at 2.26 Å and 3 Te at 2.43 to 2.47 Å (of which 1 Te is now 3.26 Å away), and lies 0.4 Å off the site, and one Te atom has moved 1.6 Å off its site. At a charge of −2, it has 1 P at 1.66 Å and 2 Te at 2.11 Å, where P had 1 P at 2.26 Å and 3 Te at 2.43 to 2.47 Å (of which 1 Te is now 3.19 Å away), and lies 0.7 Å off the site, and one Te atom has moved 0.8 Å towards the defect's site.", "These energies put the crystal 32 meV per atom above its competing phases of other formulas, so it is taken as level with them, which narrows the chemical potentials' range or fixes them.", "At a charge of −1 the defect can capture a hole from the valence-band top, which frees 1.32 eV. The atoms then move, by 8.1 amu^½ Å in mass-weighted distance, and give 0.69 eV to phonons, so the emission peaks at 0.63 eV. Of that relaxation, 0.04 eV is the correction for the cell's size, mostly for the ions' polarisation beyond it. The motion and its forces are only those within the cell. By the forces that set off that motion, the phonons' mean energy is 13 meV, and so the Huang–Rhys factor is 55. That makes the band 0.22 eV wide at half its height in the cold, and 0.45 eV at 300 K. The two states' parabolas cross 0.14 eV up, which is the classical barrier to capture without light. Any error in HSE06's gap passes into these energies. Stiff modes rule the phonons' mean energy, so the Huang–Rhys factor is a lower bound. In our tests in GaN, this method's emission peaks were 0.15 to 0.9 eV too low.", "At a charge of +2 at least one starting structure didn't settle, or rearranged the whole cell, and is left out. That near the valence-band top, and at so high a charge, (+2/+1) may not lie in the gap at all, given the error of the correction for the cell's size.", "The level (+2/+1) lies inside r²SCAN's own valence band, and would leave the gap if it moved with that edge to HSE06's. The charges +1 and −1 are stable by 0.11 eV at most, which is within this method's error, so they may not all be stable. An electron that might trap itself beside it wasn't sought. Only the nearest neighbours are listed, so longer bonds may be left out."], "on_the_method": {"known_error": "This sort of defect wasn't checked systematically, but donors' levels deeper than 0.1 eV were 0.4 eV from measured ones on average, and anion vacancies' 0.6 eV; formation energies were 0.5 eV off for Schottky and Frenkel pairs, nearly all in halides, and a like calculation of neutral oxygen vacancies was 0.8 eV off."}}, "run_times": {"this_property": ["Our DFT code, r²SCAN single point (20 atoms, 18 k-points): 14 s on 4 vCPUs (Intel Xeon).", "Our DFT code, r²SCAN single point (20 atoms, 60 k-points): 16 s on 16 vCPUs (AMD EPYC).", "Our DFT code, r²SCAN single point with band energies, 4 runs (20 atoms): from 18 s (36 k-points, bands at 4 k-points) to 29 s (18 k-points, bands at 70 k-points) on 16 vCPUs, summing to 96 s.", "Our DFT code, r²SCAN single point with band energies (20 atoms, 18 k-points, bands at 8 k-points): 21 s on 4 vCPUs (Intel Xeon).", "Our DFT code, HSE06 single point with band energies (20 atoms, 24 k-points, bands at 6 k-points): 9.5 min on 32 vCPUs (Intel Xeon).", "Our DFT code, r²SCAN DFPT Γ-point phonons, permittivity and Born charges with their ground state (20 atoms, 24 k-points, further k-points of its own for the field's response): 1.8 min on 16 vCPUs (AMD EPYC).", "pydefect, finite-size charge corrections, 19 runs: 2 to 3 s each on 4 vCPUs (AMD EPYC), summing to 52 s.", "Its runs, timed or not, include those on the perfect crystal, and any on an element, but not those behind its hull of competing phases."]}}